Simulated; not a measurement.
{"property": "capture of carriers at a defect's level", "host": "hexagonal La₂O₃", "formula": "La2O3", "space_group": "P-3m1", "defect": "Cr on a site of La", "symbol": "Cr_La", "level": "(0/-1)", "series": ["Capture at the levels of Cr_La in hexagonal La₂O₃", "Capture at the (0/-1) level of Cr_La in hexagonal La₂O₃, alone and with a neighbouring defect", "Capture at the (0/-1) level of defects on a site of La in hexagonal La₂O₃", "Capture at the (0/-1) level of Cr on a cation's site, in several hosts"], "method": "Every value is calculated by DFT, and not measured, in our plane-wave PAW DFT code. Each is under its method's name: the screened hybrid HSE06; DD-r²SCAN, which is r²SCAN with a share of 1/ε∞ = 0.225 of unscreened exact exchange; the middle-range hybrid HISS; or plain r²SCAN, whose gap is too narrow. The cell has 120 sites, on r²SCAN's lattice, with one mean-value k-point and smooth cutoffs centred on 510 eV (HSE06 and HISS) and 540 eV (DD-r²SCAN and r²SCAN). Each charge's start came from a search of many sites, shapes and spins in r²SCAN and HSE06. HSE06 relaxed those starts. To find two states that a downhill path joins, one charge's structure is then given the other charge and relaxed. Each method relaxed both states at those spins, and followed each along the line through the minima, with closed shells kept unpolarised. Lower electronic states were searched for at both minima's structures, and not at the other points. The points take a looser SCF tolerance than the default, which moved a test's energy by under 0.2 meV. Where the carrier leaves its orbital on the defect, the difference of the two curves is extended as a straight line. Levels have Kumagai and Oba's correction (Phys. Rev. B 89, 195205), and count from that method's own band edges. The ions beyond the cell are added, as a second vibration that a point charge displaces, to the relaxation energies, Huang–Rhys factors, light, barriers and cross-sections. Cross-sections follow Alkauskas, Yan and Van de Walle (Phys. Rev. B 90, 075202), on each method's anharmonic curves. All take HSE06's electron–phonon coupling with the bands within 26 meV of the edge, uncorrected for the cell's charge, and a point charge's Sommerfeld factor at HSE06's harmonic mean mass. That analysis is by our own code. There is no spin–orbit coupling, dispersion term, vibrational entropy or narrowing of the gap by vibrations.", "lab_check": {"result": "This kind missed most of the marks that were set before it was compared with measurements. Only its levels passed. The figures are HSE06's, mostly for Si, Ge and GaN, and no gate oxide or silicon nitride was checked.", "levels": "Passed in HSE06 and DD-r²SCAN, and missed in the other two. 55 of 57 were found, and missed by 0.13 eV on average (10% of the gap), and by up to 0.67. DD-r²SCAN's missed by 0.13, HISS's by 0.18 and r²SCAN's by 0.28. Differences within a host missed by 0.14 eV, which is 90% of their mean size, though those over 0.2 eV had the right sign in 93% of pairs. The only three in oxides (Ga₂O₃ and ZnO) were all about 0.4 eV too shallow (34 to 71% of their depth). HSE06's gaps of GaN and AlN are 8% too narrow, and the other hybrids' 5 to 16% too wide. Oxides' gaps may be further off.", "relaxation_energies": "Missed. 20 were too large by 0.17 eV on average (53% of the measured mean), as an offset and not a factor, and the other hybrids' were larger still. In GaN about 0.07 eV of that comes from how the measured ones are defined. Changes within a host were good to 28%, and those over 0.1 eV had the right sign in 96% of pairs. Ten phonon energies were 37% too low, largely as they leave out the ions beyond the cell.", "light": "Missed. All 16 energies were too low, by 0.45 eV on average (17%; DD-r²SCAN's missed by 12% and HISS's by 11%) and by up to 1.3 in ZnO, though changes over 0.2 eV within a host all had the right sign. Ten widths in GaN were within 11% on average, but their order was unreliable.", "cross_sections": "Missed badly. 30 of 44 got a value. The 16 that release under three times their relaxation energy were off by a median factor of 10, and by up to 10⁵. The other 14 were off by a median factor of about 6,000, and by up to 10¹⁰ or more, nearly all too low, as were all 7 at attractive centres.", "barriers": "Missed. The cross-sections' own had a value for only 11, which missed by 0.02 eV on average, or as much as their size. Of the 16 classical barriers on the curves, 8 were under 0.1 eV, and the rest were 0.12 to 2.3 eV. So a high barrier or a small cross-section here doesn't show that the real capture is slow."}, "known_error": "A random sample, of 69 levels of 25 defects, was repeated in HSE06 in a cell about twice as large, at one k-point. In gaps over 2 eV the levels moved by 0.3% of the gap on average, the relaxation energies by 1.5% of their mean and the barriers by 5% of theirs. In narrower gaps those were 1.3%, 7% and 27%, the last mostly in a few cases. Cross-sections typically moved under twofold, but at worst by over 10⁵ (in Ge). By the later, fuller set of those repeats, about one in nine distances between the minima, and one in seven Huang–Rhys factors, moved by 10% or more. Searching 26 crossings in all coordinates changed their barriers by about 20% of their mean, and lowered 5 by over 0.1 eV. In a small cell, VASP's HSE06 repeated 172 sums of the two relaxation energies to 0.3% of their mean in the wider gaps, and to 0.5% in the narrower. In one more it ended in another electronic state, and was 55% higher. A barrier that rests on an extended curve is rough. Searching 47 defects again, with three times the random moves, found a state that was over 0.1 eV lower at 5 of their 154 stable charges (3%), all in oxides.", "definitions": "Q is the mass-weighted distance along the straight line from the higher charge's minimum (x = 0) to the lower's (x = 1). A charge's relaxation energy is its energy at the other's structure above its own minimum. Its phonon energy is from the cell's curvature along Q about that minimum, and its Huang–Rhys factor counts the phonons in its relaxation. A barrier on the curves is the least classical energy at which the two states meet, with the carrier at its band's edge. Tunnelling or a crossing off the line can make a real activation energy far lower, and a repulsive centre's field adds to it. Marcus's is (released − λ)²/4λ, for the mean relaxation energy λ, where the two are within twofold. A capture is inverted if it releases more than the final charge's relaxation energy. Light's energies are vertical ones, between the level and that band's edge. They're given where they lie in the gap and both charges keep the carrier on the defect, and don't show that it glows. A width is at half height, for a Gaussian. It takes one vibration along the line for all those in the cell, and so is narrower than they would give wherever soft and stiff ones both take part. A cross-section is for direct capture by many phonons alone, into one final structure, and is the coefficient over √(3kT/m), with the density-of-states mass. It leaves out capture through excited or hydrogen-like states, other vibrations, Auger capture and light, so a real one can be far larger. The carrier is taken to be in its band, though many oxides trap holes by themselves. A host's atom between the sites, with an empty site beside it, has sometimes just swung aside by about 1 Å, with its bonds whole. A small v is a vacancy.", "notes_with_values_in_HSE06_unless_they_name_another_method": ["In this host HSE06 traps a hole with no defect, about 0.29 eV from its band's edge. So a defect binds one only by as much as its level is deeper than that.", "Some of these results are doubtful; see the notes after them."], "band_gap_eV": {"HSE06": 5.24, "DD-r²SCAN": 6.03, "HISS": 5.89, "r²SCAN": 4.23}, "level_above_valence_band_eV": {"HSE06": 2.92, "DD-r²SCAN": 3.45, "HISS": 3.35, "r²SCAN": 2.52}, "distance_between_the_minima_u½Å": {"HSE06": 9.53, "DD-r²SCAN": 9.09, "HISS": 9.1, "r²SCAN": 9.09}, "longest_move_of_an_atom_Å": {"HSE06": 0.92, "DD-r²SCAN": 0.89, "HISS": 0.89, "r²SCAN": 0.9}, "part_of_each_relaxation_energy_from_ions_beyond_the_cell_eV": 0.31, "states": [{"charge": 0, "net_spin_μB": 3, "structure_in_HSE06": "One Cr lies 0.72 Å from a 7-fold site of La, with 4 O at 1.86 to 1.94 Å.", "relaxation_energy_eV": {"HSE06": 1.69, "DD-r²SCAN": 1.83, "HISS": 1.86, "r²SCAN": 1.6}, "phonon_energy_meV": {"HSE06": 35, "DD-r²SCAN": 37, "HISS": 36, "r²SCAN": 35}, "Huang_Rhys_factor": {"HSE06": 45.0, "DD-r²SCAN": 46.0, "HISS": 47.0, "r²SCAN": 42.0}}, {"charge": -1, "net_spin_μB": 4, "structure_in_HSE06": "One Cr lies 0.98 Å from a 7-fold site of La, with 4 O at 2.00 to 2.11 Å.", "relaxation_energy_eV": {"HSE06": 1.93, "DD-r²SCAN": 1.95, "HISS": 2.04, "r²SCAN": 1.57}, "phonon_energy_meV": {"HSE06": 24, "DD-r²SCAN": 24, "HISS": 24, "r²SCAN": 24}, "Huang_Rhys_factor": {"HSE06": 74.0, "DD-r²SCAN": 73.0, "HISS": 78.0, "r²SCAN": 58.0}}], "electron_capture": {"reaction": "Cr_La(0) + e⁻ → Cr_La(-1)", "centre": "neutral", "energy_released_eV": {"HSE06": 2.32, "DD-r²SCAN": 2.58, "HISS": 2.54, "r²SCAN": 1.71}, "barrier_rests_on_an_extended_curve_in": "HSE06, DD-r²SCAN, HISS and r²SCAN", "barrier_on_the_curves_eV": {"HSE06": 0.07, "HISS": 0.09, "r²SCAN": 0.0}, "Marcus's_barrier_eV": {"HSE06": 0.04, "DD-r²SCAN": 0.06, "HISS": 0.04, "r²SCAN": 0.0}, "emitted_light_eV": {"HSE06": 0.39, "DD-r²SCAN": 0.64, "HISS": 0.5, "r²SCAN": 0.14}, "its_width_at_0_K_eV": {"DD-r²SCAN": 0.41}, "absorbed_light_that_frees_the_carrier_eV": {"HSE06": 4.01, "DD-r²SCAN": 4.41, "HISS": 4.4, "r²SCAN": 3.31}, "doubts_on_the_cross_section": "In HSE06, DD-r²SCAN and HISS the curves cross close to the minimum at which the coupling was taken, where a coupling that is linear in the move vanishes, so the cross-section may be off tenfold or more, mostly by being too small. With the coupling at Cr_La(-1) instead, HSE06 gives 4.6e-15 cm², though that coupling may be another orbital's.", "direct_multiphonon_cross_section_at_300_K_cm²": {"HSE06": 4.4e-16, "DD-r²SCAN": 6.2e-17, "HISS": 2.6e-16}, "its_range_among_the_hybrids_in_decades": 0.9, "in_HSE06": {"coupling_eV_per_u½Å": 0.068, "coupling_taken_at": "Cr_La(0)", "Sommerfeld_factor_at_300_K": 1.0, "coefficient_at_300_K_cm³_per_s": 5e-09, "cross_section_cm²": {"150 K": 3.6e-16, "450 K": 5.4e-16}, "its_activation_energy_near_300_K_eV": 0.01}}, "hole_capture": {"reaction": "Cr_La(-1) + h⁺ → Cr_La(0)", "centre": "attractive", "energy_released_eV": {"HSE06": 2.92, "DD-r²SCAN": 3.45, "HISS": 3.35, "r²SCAN": 2.52}, "barrier_rests_on_an_extended_curve_in": "DD-r²SCAN, HISS and r²SCAN", "barrier_on_the_curves_eV": {"HSE06": "not found, as the level stops moving"}, "Marcus's_barrier_eV": {"HSE06": 0.17, "DD-r²SCAN": 0.32, "HISS": 0.25, "r²SCAN": 0.14}, "emitted_light_eV": {"HSE06": 1.22, "DD-r²SCAN": 1.62, "HISS": 1.49, "r²SCAN": 0.92}, "its_width_at_0_K_eV": {"DD-r²SCAN": 0.35, "HISS": 0.35, "r²SCAN": 0.35}, "absorbed_light_that_frees_the_carrier_eV": {"HSE06": 4.85, "DD-r²SCAN": 5.39, "HISS": 5.39, "r²SCAN": 4.09}, "doubts_on_the_cross_section": "An attractive centre often captures much faster through its hydrogen-like states.", "direct_multiphonon_cross_section_at_300_K_cm²": {"DD-r²SCAN": 2.8e-24, "HISS": 7.7e-23, "r²SCAN": 3.2e-17}, "its_range_among_the_hybrids_in_decades": 1.4, "in_HSE06": {"coupling_eV_per_u½Å": 0.021, "coupling_taken_at": "Cr_La(0)", "Sommerfeld_factor_at_300_K": 8.5}}, "agreement_between_methods": {"the_level_lies": {"in the gap's upper half": "HSE06, DD-r²SCAN, HISS and r²SCAN"}, "the_lower_barrier_on_the_curves_is": {"the electron's": "DD-r²SCAN, HISS and r²SCAN"}, "the_electron's_capture_is": {"inverted": "HSE06, DD-r²SCAN, HISS and r²SCAN"}, "the_hole's_capture_is": {"inverted": "HSE06, DD-r²SCAN, HISS and r²SCAN"}, "range_of_λ_among_the_hybrids_as_percent_of_its_mean": 7}, "atoms_in_HSE06": {"orbital_that_takes_the_carrier": "By Löwdin's projections at x = 0.5 and one k-point, which can make like atoms differ, it has 76% on Cr1 (mostly d), 8% on O4 (mostly p) and 8% on O3 (mostly p), and 0% on the half of the atoms that is furthest from the defect.", "bonds_and_near_distances_that_change_most_Å_from_0_to_-1": ["O2–Cr1 1.923 → 3.297", "O5–Cr1 3.427 → 2.111", "La5–O5 2.431 → 2.934", "La3–O7 2.643 → 3.039", "O2–La4 2.545 → 2.268", "La3–O2 2.565 → 2.348"], "columns": "atom | place at x = 0, in Å from the defect's middle | move to x = 1, in Å | moments at x = 0 and 1, in μB | Bader charges likewise", "nearest_atoms": ["Cr1 | 0.00 0.00 0.00 | 0.05 0.86 0.32 | 2.69 3.58 | 1.81 1.39", "O1 | 0.01 0.00 -1.86 | 0.04 0.10 0.28 | 0.05 0.03 | -1.32 -1.40", "O2 | 0.12 -1.92 0.06 | -0.07 -0.51 0.02 | 0.06 0.01 | -1.37 -1.38", "O3 | 1.72 0.85 0.07 | 0.30 0.26 0.04 | 0.06 0.05 | -1.37 -1.40", "O4 | -1.68 0.97 0.04 | -0.24 0.14 0.07 | 0.04 0.05 | -1.39 -1.40", "La1 | -1.98 1.14 -2.48 | 0.05 -0.02 0.10 | 0.01 0.02 | 2.14 2.13", "La2 | 2.04 1.09 -2.46 | -0.02 0.03 0.08 | 0.01 0.02 | 2.14 2.13", "La3 | 0.07 -2.31 -2.47 | -0.02 0.13 0.22 | 0.01 0.01 | 2.14 2.13", "O5 | 0.05 2.55 2.29 | 0.00 -0.41 -0.29 | 0.00 0.03 | -1.45 -1.46", "O6 | -2.19 -1.31 2.29 | -0.03 0.01 0.06 | 0.00 0.01 | -1.45 -1.45", "La4 | -1.89 -3.34 0.72 | -0.02 -0.05 -0.01 | 0.01 0.00 | 2.15 2.12", "La5 | 0.06 4.51 3.73 | -0.01 0.00 0.00 | 0.00 0.00 | 2.13 2.12", "O7 | 0.05 -4.54 -3.89 | 0.00 -0.12 -0.12 | 0.00 0.00 | -1.47 -1.47"]}, "curves_in_HSE06": {"columns": "x | Q in u½Å | the cell's energy in eV above its own minimum, of Cr_La(0) | of Cr_La(-1). Brackets mark a point that the curve leaves out, as one charge's electrons are changing their state there or before it, and a dash one that wasn't obtained.", "points": ["-0.34 | -3.21 | 2.702 | –", "-0.26 | -2.52 | 1.434 | –", "-0.19 | -1.78 | 0.622 | –", "-0.14 | -1.31 | 0.303 | (2.293)", "0.00 | 0.00 | 0.000 | 1.622", "0.12 | 1.19 | 0.137 | 1.234", "0.25 | 2.38 | 0.395 | 0.972", "0.38 | 3.57 | 0.641 | 0.769", "0.50 | 4.77 | 0.850 | 0.582", "0.62 | 5.96 | 1.015 | 0.396", "0.75 | 7.15 | 1.141 | 0.216", "0.88 | 8.34 | 1.252 | 0.067", "1.00 | 9.53 | (1.383) | 0.000", "1.19 | 11.36 | (1.618) | 0.282", "1.27 | 12.08 | – | 0.638", "1.37 | 13.02 | – | 1.459", "1.45 | 13.86 | – | 2.667"]}, "host_crystal": {"primitive_cell_Å": ["3.9352 0.0000 0.0000", "-1.9676 3.4080 0.0000", "0.0000 0.0000 6.1270"], "supercell_matrix": [[2, 4, 0], [2, -2, 0], [-1, -2, -2]], "nearest_image_Å": 13.6, "means_over_directions_in_r²SCAN": {"optical_permittivity": 4.45, "static_permittivity": 26.2, "mean_longitudinal_optical_phonon_meV": 64}, "masses_of_one_band_and_valley_in_HSE06": {"electron": {"density_of_states": 1.0, "harmonic_mean": 1.0}, "hole": {"density_of_states": 2.3, "harmonic_mean": 1.9}}}, "notes_on_the_results": {"notes_with_values_in_HSE06_unless_they_name_another_method": ["When the lowest Cr_La(-1) was given a hole, it relaxed to a state 0.41 eV above the lowest Cr_La(0).", "In HSE06 the level stops moving along the line before it reaches the valence band. An excited state, which an extended curve may follow, or other motions could still take it there, so this doesn't show that holes are captured slowly.", "In HSE06 and r²SCAN the carrier changes its orbital on the defect between the minima. The curves keep to one orbital, so barriers beyond that change are less sure.", "In HSE06, DD-r²SCAN, HISS and r²SCAN an atom moves by over 0.6 Å, so one straight vibration describes the change only roughly."]}, "run_times": ["HSE06 relaxation and search for lower electronic states in our DFT code, 4 runs (120 atoms): 31 to 51 s each on one H100.", "HSE06 in our DFT code: both charges' relaxations, the points of both curves, and the searches for lower electronic states (120 atoms): 321 s on one H100.", "HSE06 relaxation of the perfect supercell, and band edges in the primitive cell, in our DFT code (120 atoms): 19 s on one H200.", "HSE06 electron–phonon couplings with the band edges in our DFT code (120 atoms): 257 s on one H100.", "DD-r²SCAN in our DFT code: both charges' relaxations, the points of both curves, and the searches for lower electronic states (120 atoms): 425 s on one H100.", "DD-r²SCAN relaxation of the perfect supercell, and band edges in the primitive cell, in our DFT code (120 atoms): 19 s on one H200.", "HISS in our DFT code: both charges' relaxations, the points of both curves, and the searches for lower electronic states (120 atoms): 392 s on one H100.", "HISS relaxation of the perfect supercell, and band edges in the primitive cell, in our DFT code (120 atoms): 31 s on one H200.", "r²SCAN in our DFT code: both charges' relaxations, the points of both curves, and the searches for lower electronic states (120 atoms): 1,603 s on 32 vCPUs (AMD EPYC 9755).", "r²SCAN relaxation of the perfect supercell, and band edges in the primitive cell, in our DFT code (120 atoms): 18 s on 32 vCPUs (AMD EPYC)."]}